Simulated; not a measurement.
{"formula": "RbKSeS", "space_group": "P3m1", "property": "Bader charges", "method": {"name": "r²SCAN+rVV10, with Bader's analysis of the density", "program": "our DFT code", "known_error": "In our tests on over 100 crystals, our DFT code's and VASP's mean charges of an element differed by 0.01 e in the median, and by about 0.3 e at most, in perchlorates, where our DFT code's match a calculation with all the electrons."}, "notes": ["A Bader charge is not an oxidation state: in a salt it's usually smaller, and in an alloy it also counts how the atoms share the space.", "Our own script averages the atoms' charges, and gives any maximum of the density on a bond between two like atoms of a non-metal or metalloid to those atoms.", "The remaining notes are on the crystal's structure and ground state.", "The gap in r²SCAN+rVV10 is typically 20 to 30% too narrow, by our tests."], "structure": {"cell": {"a": 5.155, "c": 5.89}, "sites": [["Rb", "1a", 0, 0, 0], ["K", "1b", "1/3", "2/3", 0.471], ["Se", "1c", "2/3", "1/3", 0.6812], ["S", "1c", "2/3", "1/3", 0.2928]], "relaxed_in": "r²SCAN+rVV10", "starting_structure": "a calculated one from the Alexandria database"}, "values": {"mean_charges_e": {"Rb": 0.8, "K": 0.8, "Se": -0.69, "S": -0.9}, "mean_basin_volumes_Å3": {"Rb": 30.6, "K": 22.2, "Se": 41.6, "S": 36.4}}, "ground_state": {"method": "r²SCAN+rVV10", "program": "our DFT code", "energy_above_hull_meV_per_atom": 19, "magnetic_order": "none"}, "notes_on_the_results": {"notes": ["The basins leave out 4% of the cell, where the density is under 0.001 electrons per bohr³."]}, "run_times": {"this_property": ["Our DFT code, r²SCAN+rVV10 single point with Bader charges (4 atoms, 7×7×7 k-mesh): 16 s on 4 vCPUs (Intel Xeon)."]}}